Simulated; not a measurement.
{"formula": "Sr2RhCu3As4", "space_group": "P-4m2", "property": "Bader charges", "method": {"name": "r²SCAN, with Bader's analysis of the density", "program": "our DFT code", "known_error": "In our tests on over 100 crystals, our DFT code's and VASP's mean charges of an element differed by 0.01 e in the median, and by about 0.3 e at most, in perchlorates, where our DFT code's match a calculation with all the electrons."}, "notes": ["Sites are numbered by element in the order of the structure's list, and are given only where an element's atoms differ by 0.05 e or more.", "A Bader charge is not an oxidation state: in a salt it's usually smaller, and in an alloy it also counts how the atoms share the space.", "Our own script averages the atoms' charges, and gives any maximum of the density on a bond between two like atoms of a non-metal or metalloid to those atoms.", "Electrons between the atoms, as in an electride, count as an atom's unless the density has a maximum there."], "values": {"mean_charges_e": {"Sr": 1.41, "Rh": -0.43, "Cu": 0.07, "As": -0.65}, "charges_of_unlike_sites_e": {"Cu1": 0.14, "Cu2": 0.03, "As1": -0.61, "As2": -0.6, "As3": -0.69}, "mean_basin_volumes_Å3": {"Sr": 17.8, "Rh": 19.8, "Cu": 14.3, "As": 22.2}}, "structure": {"cell": {"a": 4.366, "c": 9.809}, "sites": [["Sr", "2g", 0, 0.5, 0.2512], ["Rh", "1a", 0, 0, 0], ["Cu", "1b", 0.5, 0.5, 0], ["Cu", "2g", 0, 0.5, 0.6216], ["As", "1c", 0.5, 0.5, 0.5], ["As", "1d", 0, 0, 0.5], ["As", "2g", 0, 0.5, 0.8738]], "relaxed_in": "r²SCAN", "starting_structure": "a calculated one from the Alexandria database"}, "ground_state": {"method": "r²SCAN", "program": "our DFT code", "energy_above_hull_meV_per_atom": 115, "magnetic_order": "none"}, "run_times": {"this_property": ["Our DFT code, r²SCAN single point with Bader charges (10 atoms, 486 k-points): 68 s on 4 vCPUs (Intel Xeon)."]}}